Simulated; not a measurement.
{"formula": "Sr5As3H", "space_group": "P6_3/mcm", "property": "effective masses", "method": {"name": "r²SCAN+rVV10 without spin–orbit coupling or phonons, as the bare bands' conductivity masses, averaged over each edge's carriers at 300 K", "program": "The DFT code and BoltzTraP2 26.3.1", "known_error": "In our tests against HSE06 with spin–orbit coupling, r²SCAN's mean masses were 8% off for the electrons of 12 semiconductors and 13% off for the holes of nine, which were mostly too light."}, "notes": ["A carrier's mass is the harmonic mean over directions.", "The distance to the next band is the least at one k-point, among the states within 0.1 eV of the edge.", "Coordinates of k are in the reciprocal axes of the conventional cell."], "caution": "The crystal's structure or ground state is in some doubt; see the notes after the results.", "values": {"electron_mass_mₑ": 0.8, "electron_masses_by_direction_mₑ": {"in the ab plane": 1.2, "along c": 0.47}, "electron_density_of_states_mass_mₑ": 2.0, "effective_density_of_conduction_states_at_300_K_per_cm3": 7.1e+19, "conduction_bottom_at": "near k = (0.33, 0.27, 0)", "distance_to_the_next_conduction_band_eV": 0.0, "hole_mass_mₑ": 0.28, "hole_masses_by_direction_mₑ": {"in the ab plane": 0.4, "along c": 0.17}, "hole_density_of_states_mass_mₑ": 0.29, "effective_density_of_valence_states_at_300_K_per_cm3": 3.8e+18, "valence_top_at": "Γ", "distance_to_the_next_valence_band_eV": 1.06}, "structure": {"cell": {"a": 8.932, "c": 7.053}, "sites": [["Sr", "4d", "1/3", "2/3", 0], ["Sr", "6g", 0.249, 0, 0.25], ["As", "6g", 0.6083, 0, 0.25], ["H", "2b", 0, 0, 0]], "relaxed_in": "r²SCAN+rVV10", "starting_structure": "a measured one from the Crystallography Open Database"}, "ground_state": {"method": "r²SCAN+rVV10", "program": "dft", "energy_above_hull_meV_per_atom": 0, "magnetic_order": "none"}, "notes_on_the_results": {"notes": ["The remaining notes are on the crystal's structure and ground state.", "At its size, the gap in r²SCAN+rVV10 is typically 20 to 40% too narrow, by our tests, and can be under half the real one."]}, "run_times": {"this_property": ["r²SCAN+rVV10 single point with band energies, 6 runs (18 atoms, 36 k-points): from 11 s (bands at 20 k-points) to 27 s (bands at 320 k-points) on 16 vCPUs (AMD EPYC), summing to 1.9 min.", "r²SCAN+rVV10 single point with band energies (18 atoms, 36 k-points, bands at 1 k-point): 13 s on 4 vCPUs (AMD EPYC).", "BoltzTraP2, band interpolation and Boltzmann transport (18 atoms, 6 bands, 308 irreducible k-points): 7 s on 4 vCPUs (Intel Xeon).", "Together these used 32 vCPU-minutes."]}}